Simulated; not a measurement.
{"formula": "Ba2IrAuN", "space_group": "P4/mmm", "property": "relaxed structure and formation energy", "method": {"name": "r²SCAN+rVV10", "program": "our DFT code", "known_error": "On compounds with a large volume per atom in our tests, it missed measured formation enthalpies by 0.06 eV per atom and volumes by 1.7% on average. Its competing phases and elements may have used one too. Put on one zero, their energies agreed within 0.13 meV per atom in nine of ten, but about one magnetic run in fifty ended in another state."}, "notes": ["A learned potential took the relaxation's first steps, and DFT finished it. No distortion of lower symmetry was looked for, except any that an order of spins or orbitals brings, so the crystal may be unstable against one.", "The values with spin–orbit coupling rest on a further run, with no atom moved. All the others leave it out. In our tests on six compounds, our DFT code and VASP differed by 0.01 eV per atom on average in the coupling's effect on the formation energy.", "The hull is built from a list of measured and predicted phases of these elements, in the same method. Most of those were relaxed by a learned potential and then loosely by DFT, which in a few left the potential's cell as it was.", "In our tests the cohesive energies of 22 transition metals missed by 0.4 eV per atom on average, and a compound carries its elements' errors in proportion.", "The states at the Fermi level are averaged over about 0.1 eV.", "The formation energy is relative to bcc Ba, fcc Ir, fcc Au and N₂ molecules.", "Our list of phases has no other structure of this formula, so none was compared."], "structure": {"cell": {"a": 5.722, "c": 3.76}, "sites": [["Ba", "2e", 0, 0.5, 0.5], ["Ir", "1a", 0, 0, 0], ["Au", "1c", 0.5, 0.5, 0], ["N", "1b", 0, 0, 0.5]], "relaxed_in": "r²SCAN+rVV10", "before_relaxation": {"source": "a calculated one from the Open Quantum Materials Database", "space_group": "P4/mmm", "cell": {"a": 5.823, "c": 3.799}, "sites": [["Ba", "2e", 0, 0.5, 0.5], ["Ir", "1a", 0, 0, 0], ["Au", "1c", 0.5, 0.5, 0], ["N", "1b", 0, 0, 0.5]]}}, "values": {"formation_energy_eV_per_atom": -0.768, "energy_above_hull_meV_per_atom": 0, "cohesive_energy_eV_per_atom": 4.9, "band_gap_eV": 0.0, "states_at_fermi_level_per_eV_per_atom": 0.37, "unenhanced_sommerfeld_coefficient_mJ_per_K2_per_mol_of_atoms": 0.86, "density_g_per_cm3": 9.14, "volume_Å3_per_atom": 24.63, "magnetic_order": "none", "formation_energy_with_spin_orbit_eV_per_atom": -0.75, "band_gap_with_spin_orbit_eV": 0.0, "states_at_fermi_level_with_spin_orbit_per_eV_per_atom": 0.37, "dimensions_of_bonding": 3, "is_polar": false, "nearest_neighbours_Å": {"Ir–N": 1.88, "Ba–N": 2.86, "Ba–Au": 3.42}, "neighbours": {"Ba": "2 N at 2.86 Å (180° apart), 4 Ir at 3.42 Å and 4 Au at 3.42 Å", "Ir": "2 N at 1.88 Å (180° apart) and 8 Ba at 3.42 Å", "Au": "8 Ba at 3.42 Å", "N": "2 Ir at 1.88 Å (180° apart) and 4 Ba at 2.86 Å [NIr₂Ba₄ octahedron]"}, "shortest_distances_of_other_pairs_Å": {"Ba–Ba": 3.76, "Ir–Ir": 3.76, "Au–Au": 3.76}, "lowest_mixture_of_other_formulas": [{"formula": "BaIrN", "space_group": "P4/mmm", "share_of_atoms": 0.6, "formation_energy_eV_per_atom": -0.712, "structure_is_from": "our own calculations"}, {"formula": "BaAu", "space_group": "Pnma", "share_of_atoms": 0.4, "formation_energy_eV_per_atom": -0.756, "structure_is_from": "the Materials Project"}], "energy_above_that_mixture_meV_per_atom": -38}, "notes_on_the_results": {"notes": ["The relaxed crystal is itself among the listed phases, one from OQMD.", "No lower state came from starting with parallel spins."]}, "run_times": {"relaxation_and_ground_state": ["The learned potential PET-MAD, first guess at the structure, which DFT may not use (5 atoms): 12 s on 4 vCPUs (AMD EPYC).", "Our DFT code, r²SCAN+rVV10 single point, 5 runs (5 atoms): from 7 s (250 k-points, light settings) to 13 s (250 k-points, spin-polarised, light settings) on 4 vCPUs (AMD EPYC), summing to 52 s.", "Our DFT code, r²SCAN+rVV10 relaxation (5 atoms, 300 k-points, 5 steps): 14 s on 4 vCPUs (AMD EPYC).", "Our DFT code, r²SCAN+rVV10 relaxation (5 atoms, 648 k-points, 4 steps): 10 s on 16 vCPUs (AMD EPYC).", "Our DFT code, r²SCAN+rVV10 single point with band energies (5 atoms, 350 k-points, bands at 165 k-points): 13 s on 4 vCPUs (AMD EPYC).", "Our DFT code, r²SCAN+rVV10 single point with density of states (5 atoms, 200 k-points, 1,600-point k-mesh for the density of states): 8 s on 4 vCPUs (AMD EPYC).", "Our DFT code, r²SCAN+rVV10+SOC single point with density of states (5 atoms, 200 k-points, 1,600-point k-mesh for the density of states): 22 s on 16 vCPUs (AMD EPYC).", "Together these used 15 vCPU-minutes."]}}